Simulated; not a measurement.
{"formula": "Sc5Ru4Cd", "space_group": "P4/mmm", "property": "optical response and colour of a metal", "method": {"name": "r²SCAN", "program": "dft", "known_error": "In our tests on 21 metals, its reflectance near 633 nm missed the measured one by 4 percentage points in the median, but by 19 to 28 in copper, TiN and AuAl₂, and in an earlier test by 38 in VN."}, "notes": ["The spectrum is that of independent particles, without local fields or spin–orbit coupling. The free electrons' damping isn't calculated, but taken as 0.1 eV. The transitions between bands are smeared by 0.1 eV, and their lifetimes, which would smooth peaks and dips, are left out.", "A reflectance is a flat surface's at normal incidence, and the colour is that of its mirror reflection in daylight. They and ε are means over polarisations. The film is free-standing and has that mean ε, and the sunlight is AM1.5G. The sphere is far smaller than the wavelength, and a value for a range is a mean over photon energy. The dip is the lowest clear local minimum from 390 to 750 nm, and its place is only rough.", "The lowest plasmon is taken as the first energy at which ε₁ rises through zero with an ε₂ under 2, or under 5 if that zero is sharp. The strongest peak of energy loss can lie far higher. Over 8 eV ε₁ often grazes zero, so the plasmon can be many eV wide, and another zero could have counted. Its energy hasn't been tested against measurement."], "structure": {"cell": {"a": 3.224, "c": 16.777}, "sites": [["Sc", "1a", 0, 0, 0], ["Sc", "2g", 0, 0, 0.1878], ["Sc", "2g", 0, 0, 0.373], ["Ru", "2h", 0.5, 0.5, 0.0956], ["Ru", "2h", 0.5, 0.5, 0.2873], ["Cd", "1d", 0.5, 0.5, 0.5]], "relaxed_in": "r²SCAN", "starting_structure": "a calculated one from the Open Quantum Materials Database"}, "values": {"unscreened_plasma_energy_of_free_electrons_eV": 5.51, "least_unscreened_plasma_energy_over_polarisations_eV": 5.23, "polarisation_of_plasmon_and_onset": "none, as they are those of the mean ε", "lowest_plasmon_eV": 11.25, "interband_onset_eV": null, "reflectance_percent": {"450 nm": 40, "550 nm": 45, "633 nm": 41, "650 nm": 40}, "permittivity_at_633_nm": {"ε1": 4.7, "ε2": 12}, "dip_in_reflectance": {"wavelength_nm": 440, "reflectance_percent": 40}, "interband_ε2": {"0.5 eV": 56, "0.75 eV": 22, "1 eV": 11, "1.25 eV": 6.9, "1.5 eV": 8.0, "2 eV": 12, "3 eV": 13, "5 eV": 12}, "colour_CIELAB": {"L*": 72, "a*": -3, "b*": 3, "C*": 5}, "sunlight_absorbed_by_an_opaque_piece_percent": 42, "daylight_through_a_10_nm_film_percent": 31, "width_of_hyperbolic_range_eV": 0.0, "absorption_of_a_small_sphere_in_water_um2_per_um3": {"400 to 700 nm": 15, "700 to 1350 nm": 9.4}, "mean_interband_ε2_from_800_to_2500_nm": 16}, "ground_state": {"method": "r²SCAN", "program": "dft", "energy_above_hull_meV_per_atom": 0, "magnetic_order": "none"}, "notes_on_the_results": {"notes": ["The free electrons' plasma energy is 5.51 eV (5.6 across c and 5.2 along c). The mean ε₁ first rises through zero at 1.68 eV, but with an ε₂ of 11 that is too damped to count as a plasmon. The lowest zero that is sharp, or has little loss, is the plasmon at 11.25 eV.", "Up to 8 eV, the mean ε₂ of the transitions between bands has a local peak of 19 at 4.4 eV. It is already over 1 at 0.3 eV, the lowest energy that is looked at, so no onset is given. A clear window, in which it stays under 1 just above the plasmon, is looked for only where the plasmon lies under 5 eV.", "Between 0.5 and 5 eV, a small sphere of it in water absorbs with its most prominent peak at 1.48 eV, where its cross-section for each volume is 17 μm² per μm³ and ε is −2.9 + 8.8i for the polarisation that absorbs most. By 5 eV that cross-section has risen further, to 43. The sphere's plasmon needs ε₁ near −3.5 and a small ε₂.", "From 1.59 eV to 1.94 eV, ε₁ is negative for one polarisation and positive for another. But to count as hyperbolic it has to be larger in size than ε₂ in both, and no such range is 0.05 eV wide. Within that stretch it comes nearest at 1.77 eV, where ε is 3.3 + 11i across c and −3.2 + 10i along c."]}, "run_times": {"this_property": ["r²SCAN single point with independent-particle optics (10 atoms, 392 k-points, 168 bands, k·p interpolation between the k-points): 2.4 min on 4 vCPUs (Intel Xeon)."]}}